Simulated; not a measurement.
{"formula": "MgAg4Bi", "space_group": "F-43m", "property": "plasma frequency and Fermi velocity", "method": {"name": "r²SCAN", "program": "The DFT code and BoltzTraP2 26.3.1", "known_error": "In our tests on 28 metals, its plasma frequencies missed the measured ones by 13% in the median and were mostly too high, most of all in the magnets Fe and FeSn, at 1.7 and 2.6 times the measured."}, "notes": ["BoltzTraP2 interpolated the bands from 364 irreducible k-points. The sums over the Fermi surface are at 300 K, without spin–orbit coupling. The plasma frequency is Drude's, unscreened. All electrons are taken to have one mean free path λ, which isn't calculated. Correlations that make electrons heavier are left out."], "structure": {"cell": {"a": 7.886}, "sites": [["Mg", "4a", 0, 0, 0], ["Ag", "16e", 0.6257, 0.6257, 0.6257], ["Bi", "4c", 0.25, 0.25, 0.25]], "relaxed_in": "r²SCAN", "starting_structure": "a calculated one from the Alexandria database"}, "values": {"plasma_frequency_eV": 5.56, "rms_fermi_velocity_1e5_m_per_s": 7.96, "resistivity_times_mean_free_path_1e-16_ohm_m2": 13.7}, "ground_state": {"method": "r²SCAN", "program": "dft", "energy_above_hull_meV_per_atom": 85, "magnetic_order": "none"}, "notes_on_the_results": {"notes": ["On their own k-mesh, these sums have 0.38 states per eV and atom at the Fermi level."]}, "run_times": {"this_property": ["r²SCAN single point with band energies, 3 runs (6 atoms, 7×7×7 k-mesh): from 15 s (bands at 35 k-points) to 53 s (bands at 165 k-points) on 4 vCPUs (Intel Xeon), summing to 83 s.", "r²SCAN single point with band energies, 4 runs (6 atoms, 7×7×7 k-mesh): from 9 s (bands at 320 k-points) to 12 s (bands at 364 k-points) on 16 vCPUs, summing to 40 s.", "BoltzTraP2, band interpolation and Boltzmann transport, 4 runs (6 atoms, 3 bands): from 6 s (72 irreducible k-points) to 13 s (165 irreducible k-points) on 4 vCPUs (AMD EPYC), summing to 36 s.", "Together these used 19 vCPU-minutes."]}}